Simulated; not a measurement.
{"subject": "Diffusion of one Au adatom on Au(111) under 1.5% of biaxial compression", "series": ["Adatoms on Au(111) under 1.5% of biaxial compression, in which the adatom changes", "Au adatoms on Au(111), under strain, in which the biaxial strain changes"], "substrate": "The cell has Au₆₄ and one adatom, in 11.42 × 11.42 Å at 60°, and is 22.6 Å high. It was cut from the fcc crystal (a = 4.101 Å in r²SCAN+rVV10), with close-packed rows along x, and its lowest 32 atoms are held. The clean slab was relaxed in each semilocal method, also from one random shake, which found nothing lower by over 0.02 eV. No other reconstruction was tried, whatever the real face does.", "method": {"r²SCAN+rVV10": "Plane-wave PAW in the DFT code, with a cutoff of 450 eV (the middle of a smooth one), 3 × 3 k-points centred on Γ, Gaussian smearing of 0.15 eV extrapolated to zero, and a dipole correction. Sites and saddles were run without spin, unless a test of each found a lower magnetic state. Each site and saddle is converged to 0.03 eV/Å on DFT's own forces, and each saddle's DFT curvature along its path is negative or nearly zero, unless a doubt says otherwise. Forces had an SCF tolerance of 1e-6 eV an atom, which is looser than the default. Each energy had the default, and the program's search for lower electronic states.", "PBEsol": "Converged in the same way at its own lattice constant (-0.4%), with a cutoff of 420 eV. Its points began at r²SCAN+rVV10's, and it had no search of its own for other sites or paths.", "RPBE": "Converged in the same way at its own lattice constant (+2.4%), with a cutoff of 420 eV. Its points began at r²SCAN+rVV10's, and it had no search of its own for other sites or paths.", "search": "The learned potential PET-MAD-S v1.6.0, corrected to this case's 9 r²SCAN+rVV10 points, proposed the structures. From 6 unlike places it found 2 sites and traced 1 path between sites, and 4 exchanges with one surface atom, of which DFT followed the lowest if it came within about 0.6 eV of the hops. Every energy here is DFT's, but which sites a saddle joins, and the stability of each point in other directions, rest on that corrected potential.", "left_out": "The energies have no zero-point or thermal part, and no spin–orbit coupling. The cell is neutral, and the surface has no defects but those named."}, "known_errors": ["No measurement on a strained, capped, alloyed or partly covered metal was compared. Against 87 measured barriers on flat faces, mostly of metals, r²SCAN+rVV10's median error is 26% (0.08 eV), more often too high than too low, which misses our mark of 20%. Between cases that share an adatom or a substrate and differ by over 0.1 eV, it has the right order in 169 of 186 pairs, with a mean error of 47% of the mean difference. The measurements have errors too, and those of different laboratories sometimes differ severalfold. On the 67 that all three have, the median errors are 25% in r²SCAN+rVV10, 26% in PBEsol and 19% in RPBE.", "Against 26 measured adsorption energies of metal atoms, nearly all on metals, r²SCAN+rVV10's median error is 26% (0.53 eV; always guessing the measured median gives 15%), and it binds too strongly in 21. That misses our mark of 10%.", "A harder search from other starts, begun on another potential, was made for 24 random cases of this sort. It changed none of 31 barriers by over 0.03 eV, and 2 more had a value in only one of the searches. Rearranged structures are only met by chance, and it met one over 0.1 eV below the usual search's lowest in 1 of those cases. In one its lowest site was 1.6 eV (20%) higher.", "In 15 random cases on flat metals, two more layers with a finer k-mesh and more vacuum changed barriers by a mean of 0.01 eV (2% of their mean size) and at most 0.03 eV, and adsorption energies by a mean of 0.04 eV (1% or less of their mean size) and at most 0.14 eV. In 1 case the larger cell gave no barrier. In one more the two cells' lowest sites were unlike structures, 2.8 eV apart.", "In 11 random cases on flat metals, a wider cell changed barriers by a mean of 0.01 eV (3% of their mean size) and at most 0.07 eV, and adsorption energies by a mean of 0.04 eV (1% of their mean size) and at most 0.11 eV. In one more the two cells' lowest sites were unlike structures, 1.1 eV apart."], "meanings": "An adsorption energy is from the clean slab and the free atom, and is negative where the atom binds. A barrier for hopping is the highest saddle on the lowest route that was found from the adatom's lowest site to a copy of it, less that site's energy. A structure counts as rearranged, and not as a site, if an atom of the slab has left its place, or if the adatom lies over 2 Å below where it would touch the slab from above (by covalent radii).", "energies_eV": {"barrier for hopping, in the easiest direction": {"r²SCAN+rVV10": 0.104, "PBEsol": 0.117, "RPBE": 0.097}, "adsorption energy": {"r²SCAN+rVV10": -2.866, "PBEsol": -2.756, "RPBE": -1.883}}, "agreement_between_methods": ["The barrier for hopping spans 0.020 eV among these 3 methods, or 19% of their mean size.", "The adsorption energy spans 0.983 eV among these 3 methods, or 39% of their mean size.", "They agree on the sign of each energy that more than one of them gives."], "rates_per_second": {"about": "At 25, 100, 250 and 400 °C, for crossing one copy of that saddle from the site that its barrier counts from, by transition-state theory with no tunnelling or recrossing. Every method takes r²SCAN+rVV10's prefactors, which treat the adatom alone, on a held slab, as a quantum harmonic oscillator. The prefactors haven't been checked against measurements, and an error of 0.1 eV in a barrier changes a rate 49-fold at 25 °C and 5.6-fold at 400 °C.", "hopping, in the easiest direction": {"prefactor": "1.3e12, 1.3e12, 1.3e12, 1.3e12 (from vibrations of 1.7, 1.7 and 3.4 THz at the site, and 2.2 and 3.4 THz across the saddle)", "note": "The barrier is under 3 kT from 250 °C in r²SCAN+rVV10, PBEsol and RPBE. The motion is then no longer by separate hops, and the rate is only a scale.", "r²SCAN+rVV10": "2.3e10, 5.1e10, 1.3e11, 2.2e11", "PBEsol": "1.4e10, 3.4e10, 9.7e10, 1.7e11", "RPBE": "3.0e10, 6.4e10, 1.5e11, 2.4e11", "fastest_over_slowest": "2.2, 1.9, 1.6, 1.4"}}, "routes_in_r²SCAN+rVV10": {"barrier for hopping, in the easiest direction": "Routes of this height span the whole plane. On the corrected potential one of them has 2 moves, of 1.7 and 1.7 Å, and advances by (-1.4, -2.5) Å."}, "sites_and_saddles_in_r²SCAN+rVV10": {"lowest site": {"place": "an fcc hollow (above no atom of the second layer)", "nearest_neighbours_A": "3 Au at 2.69", "height_over_the_clean_slab's_outermost_atom_A": 2.04, "most_displaced_atom_of_the_slab": "Au, by 0.08 Å", "adatom's_Bader_charge_e": -0.08, "adatom's_Hirshfeld_moment_muB": 0.0, "change_in_the_work_function_eV": -0.2, "atoms_around_the_adatom_A": "Au 0.00 0.00 0.00; Au 1.49 -0.87 -2.07; Au 0.00 1.73 -2.07; Au -1.50 -0.86 -2.06; Au 2.87 1.66 -2.06; Au -2.88 1.66 -2.06; Au 0.00 -3.32 -2.06"}, "saddle of the hop": {"energy_over_the_lowest_site_eV": 0.104, "place": "a bridge", "nearest_neighbours_A": "2 Au at 2.64, 1 Au at 3.07, 1 Au at 3.12", "height_over_the_clean_slab's_outermost_atom_A": 2.03, "most_displaced_atom_of_the_slab": "Au, by 0.17 Å", "adatom's_Bader_charge_e": -0.08, "adatom's_Hirshfeld_moment_muB": 0.0, "change_in_the_work_function_eV": -0.18, "adatom's_rough_share_of_the_motion_along_the_path": 0.91, "atoms_around_the_adatom_A": "Au 0.00 0.00 0.00; Au -0.80 1.33 -2.13; Au 0.75 -1.36 -2.13; Au 2.07 1.20 -1.92; Au -2.13 -1.23 -1.92; Au 3.59 -1.27 -2.02; Au 0.70 3.74 -2.02; Au -3.64 1.23 -2.04; Au -0.76 -3.77 -2.04"}, "other site 1": {"energy_over_the_lowest_site_eV": 0.019, "place": "an hcp hollow (above an atom of the second layer)", "nearest_neighbours_A": "3 Au at 2.70", "height_over_the_clean_slab's_outermost_atom_A": 2.07, "most_displaced_atom_of_the_slab": "Au, by 0.07 Å", "adatom's_Bader_charge_e": -0.07, "adatom's_Hirshfeld_moment_muB": 0.0, "change_in_the_work_function_eV": -0.2, "atoms_around_the_adatom_A": "Au 0.00 0.00 0.00; Au -1.49 0.86 -2.09; Au 1.49 0.86 -2.09; Au 0.00 -1.72 -2.09; Au 0.00 3.32 -2.06; Au 2.88 -1.66 -2.06; Au -2.88 -1.66 -2.06"}}, "clean_surface": {"work_function_eV": {"r²SCAN+rVV10": 5.19, "PBEsol": 5.24, "RPBE": 4.95}, "top_layer's_d_band_centre_from_the_Fermi_level_eV": {"r²SCAN+rVV10": {"Au": -3.74}}}, "free_atom": {"moment_muB": {"r²SCAN+rVV10": 1.0, "PBEsol": 1.0, "RPBE": 1.0}}, "run_times": ["r²SCAN+rVV10 relaxation of a bulk metal in the DFT code (1 atoms): 8 s on 8 vCPUs (AMD EPYC).", "r²SCAN+rVV10 relaxation of a clean slab (64 atoms): 371 s on 16 vCPUs (AMD EPYC).", "search for sites and paths on the learned potential PET-MAD-S v1.6.0 (65 atoms): 291 s on 8 vCPUs (AMD EPYC).", "r²SCAN+rVV10 single points that steer the search in the DFT code, 2 runs (65 atoms): 59 to 193 s each on 16 vCPUs (AMD EPYC).", "search for sites and paths on the learned potential PET-MAD-S v1.6.0, corrected to the DFT points so far, 2 runs (65 atoms): 145 to 277 s each on 8 vCPUs (AMD EPYC).", "r²SCAN+rVV10 points that settle a minimum, and its search for lower states, in the DFT code, 2 runs (65 atoms): 452 to 468 s each on 16 vCPUs (AMD EPYC).", "r²SCAN+rVV10 points that settle a saddle, and its search for lower states, in the DFT code (65 atoms): 1,279 s on 16 vCPUs (Intel Xeon).", "r²SCAN+rVV10 single point of a clean slab, with the search for lower states, in the DFT code (64 atoms): 568 s on 16 vCPUs (Intel Xeon 6975P-C).", "r²SCAN+rVV10 states of a free atom in the DFT code (1 atoms): 21 s on 8 vCPUs (AMD EPYC).", "r²SCAN+rVV10 single points for the adatom's vibrations in the DFT code, 2 runs (65 atoms): 418 to 686 s each on 16 vCPUs (Intel Xeon).", "PBEsol relaxation of a bulk metal in the DFT code (1 atoms): 7 s on 8 vCPUs (AMD EPYC).", "PBEsol relaxation of a clean slab, 2 runs (64 atoms): 19 to 300 s each on 16 vCPUs (AMD EPYC).", "PBEsol single point of a clean slab, with the search for lower states, in the DFT code (64 atoms): 300 s on 16 vCPUs (AMD EPYC).", "PBEsol states of a free atom in the DFT code (1 atoms): 10 s on 8 vCPUs (AMD EPYC).", "PBEsol points that settle a minimum, and its search for lower states, in the DFT code, 2 runs (65 atoms): 218 to 313 s each on 16 vCPUs (AMD EPYC, Intel Xeon).", "PBEsol points that settle a saddle, and its search for lower states, in the DFT code (65 atoms): 352 s on 16 vCPUs (Intel Xeon).", "RPBE relaxation of a bulk metal in the DFT code (1 atoms): 7 s on 8 vCPUs (AMD EPYC).", "RPBE relaxation of a clean slab, 2 runs (64 atoms): 24 to 245 s each on 16 vCPUs (AMD EPYC).", "RPBE single point of a clean slab, with the search for lower states, in the DFT code (64 atoms): 828 s on 16 vCPUs (Intel Xeon).", "RPBE states of a free atom in the DFT code (1 atoms): 9 s on 8 vCPUs (AMD EPYC).", "RPBE points that settle a minimum, and its search for lower states, in the DFT code, 2 runs (65 atoms): 284 to 431 s each on 16 vCPUs (Intel Xeon).", "RPBE points that settle a saddle, and its search for lower states, in the DFT code (65 atoms): 328 s on 16 vCPUs (AMD EPYC)."]}